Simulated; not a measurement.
{"formula": "GaAs", "space_group": "F-43m", "property": "point defect", "of": {"defect": "Ga on As's site"}, "method": {"name": "r²SCAN supercell at one k-point, searched from several starting structures in PBEsol, corrected for its size, and set against HSE06's band edges, with the energies of the states that are stable or nearly so from a larger supercell of 128 atoms", "program": "VASP 6.6.1, with our DFT code for the band edges and the permittivity, and pydefect 0.10.1 for the correction", "known_error": "This sort of defect wasn't checked systematically, but donors' levels deeper than 0.1 eV were 0.4 eV from measured ones on average, and anion vacancies' 0.6 eV; formation energies were 0.5 eV off for Schottky and Frenkel pairs, nearly all in halides, and a like calculation of neutral oxygen vacancies was 0.8 eV off; those tests had no larger supercell."}, "notes": ["Charges from 0 to −2 were calculated, in a supercell of 54 atoms whose images lie 12.0 Å apart. There, at one mean-value k-point, away from Γ, VASP relaxed eight defect structures with PBEsol, and then, with r²SCAN, the best at each charge that the defect held. A relaxation stops, often at its first step in the second functional, once it is predicted to gain under 4 meV more in the first or 8 meV in the second, and that gain is counted. One that runs out of steps may have up to 50 meV left. The size correction (after Kumagai and Oba) uses a static permittivity of 13.6.", "Only the nearest neighbours are listed, so longer bonds may be left out."], "caution": "Some of these results are doubtful; see the notes after them.", "structure": {"cell": {"a": 5.666}, "sites": [["Ga", "4a", 0, 0, 0], ["As", "4c", 0.25, 0.25, 0.25]], "relaxed_in": "r²SCAN", "starting_structure": "a measured one from the Crystallography Open Database"}, "values": {"host_band_gap_eV": 1.35, "stable_charges": [0, -1, -2], "further_charges_may_be_stable": true, "transition_levels": [{"charges": "0/-1", "above_valence_band_eV": 0.5, "below_conduction_band_eV": 0.85}, {"charges": "-1/-2", "above_valence_band_eV": 0.87, "below_conduction_band_eV": 0.49}], "formation_energy_with_fermi_level_at_valence_band_top_eV": {"0": 1.45, "-1": 1.95, "-2": 2.82}, "formation_energy_with_fermi_level_in_mid_gap_eV": 1.27, "growth_for_these_energies": {"favours_the_defect": "most", "chemical_potentials_from_elements_at_0_K_eV": {"Ga": 0.0, "As": -0.91}, "in_equilibrium_with": ["elemental Ga"]}, "opposite_growth": {"chemical_potentials_from_elements_at_0_K_eV": {"Ga": -0.91, "As": 0.0}, "in_equilibrium_with": ["elemental As"], "adds_to_formation_energy_eV": 1.81}, "unpaired_electrons": {"0": 0, "-1": 1, "-2": 0}, "capture_of_a_carrier": {"charge_before": 0, "captures": "electron", "zero_phonon_line_eV": 0.85, "relaxation_energy_eV": 0.13, "mean_phonon_energy_meV": 26, "huang_rhys_factor": 5.0, "classical_barrier_to_nonradiative_capture_eV": 1.02, "emission_peak_if_radiative_eV": 0.72, "emission_width_at_300_K_eV": 0.2}}, "ground_state": {"method": "r²SCAN", "program": "our DFT code", "energy_above_hull_meV_per_atom": 0, "magnetic_order": "none"}, "notes_on_the_results": {"notes": ["Aligned by the mean electrostatic potential, HSE06's valence-band top lies 0.16 eV below r²SCAN's, and its conduction-band bottom 0.25 eV above r²SCAN's, whose gap is 0.94 eV with the supercell's settings. Unless it is said below, a deep level stays put while those edges move, so its depth changes by that edge's shift.", "With r²SCAN, VASP also relaxed the states that are stable or nearly so in a larger supercell, of 128 atoms whose images lie 16.0 Å apart, and corrected them likewise. That changed their energies by +0.20 eV at 0, +0.11 eV at −1 and −0.01 eV at −2. The results include those changes, while the structures, the relaxation that follows a capture and any other state's energy are the first cell's. Counting from the valence-band top, the first cell alone gave (0/−1) at 0.60 eV; (−1/−2) at 0.99 eV. A still larger cell might move (−1/−2) and the formation energy by up to as much again, either way.", "At a charge of −2, it has 4 Ga at 2.34 Å, where As had 4 Ga at 2.45 Å. At a charge of −1, with one unpaired electron and 67% of the atoms' spin on three Ga and two As, it has 4 Ga at 2.35 to 2.43 Å, where As had 4 Ga at 2.45 Å. At a charge of 0, it has 4 Ga at 2.35 to 2.52 Å, where As had 4 Ga at 2.45 Å.", "At a charge of 0 the defect can capture an electron from the conduction-band bottom, which frees 0.85 eV. The atoms then move, by 2.3 amu^½ Å in mass-weighted distance, and give 0.13 eV to phonons, so the emission peaks at 0.72 eV. Of that relaxation, 0.03 eV is the correction for the cell's size, mostly for the ions' polarisation beyond it. The motion and its forces are only those within the cell. By the forces that set off that motion, the phonons' mean energy is 26 meV, and so the Huang–Rhys factor is 5.0. That makes the band 0.13 eV wide at half its height in the cold, and 0.20 eV at 300 K. The two states' parabolas cross 1.0 eV up, which is the classical barrier to capture without light. Any error in HSE06's gap passes into these energies. Stiff modes rule the phonons' mean energy, so the Huang–Rhys factor is a lower bound. In our tests in GaN, this method's emission peaks were 0.15 to 0.9 eV too low.", "No run was made at a positive charge, since the search stops where PBEsol shows no level of the defect's own for more holes, so such a state isn't ruled out.", "These further numbers aren't settled. At a charge of −1 the search for a trapped hole found one that is bound by 1.05 eV, but only 19% of it lies on its leading atom. The distortion that traps the hole costs 0.28 eV, so that its light would peak at 0.03 eV.", "The remaining notes are on the crystal's structure and ground state.", "At its size, the gap in r²SCAN is typically 20 to 40% too narrow, by our tests, and can be under half the real one."]}, "run_times": {"this_property": ["Our DFT code, r²SCAN single point (2 atoms, 6×6×6 k-mesh): 3 s on 4 vCPUs (AMD EPYC).", "Our DFT code, HSE06 single point with band energies (2 atoms, 7×7×7 k-mesh, bands at 1 k-point): 8 s on 16 vCPUs (AMD EPYC).", "Our DFT code, r²SCAN single point with band energies (2 atoms, 7×7×7 k-mesh, bands at 4 k-points): 4 s on 4 vCPUs (AMD EPYC).", "Our DFT code, r²SCAN DFPT Γ-point phonons, permittivity and Born charges with their ground state (2 atoms, 8×8×8 k-mesh, 8×8×8 k-mesh for the density and further k-points of its own for the field's response): 16 s on 4 vCPUs (Intel Xeon).", "pydefect, finite-size charge corrections, 15 runs: 2 to 3 s each on 4 vCPUs (AMD EPYC), summing to 33 s.", "Its runs, timed or not, include those on the perfect crystal, and any on an element, but not those behind its hull of competing phases."]}}